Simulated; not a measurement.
{"formula": "C5H3CdN5O2", "space_group": "P2_1/c", "property": "electric field gradients and quadrupole couplings", "method": {"name": "r²SCAN+rVV10", "program": "dft", "known_error": "In our tests on 74 crystals, 83 quadrupole couplings of various elements lay typically 10% from the measured ones, and within 25% four times in five, though small ones can be far off."}, "notes": ["The gradients are for atoms at rest. Vzz is the tensor's principal value of largest size. A coupling is the size of eQVzz/h, for the isotope's tabulated quadrupole moment Q (Stone, IAEA, INDC(NDS)-0833, 2021). A site's number counts its element's sites in the structure's order.", "Our tests had no ²H, and no ¹⁴N in a molecule. Where water or a CH₃, NH₃ or NH₄ group turns, a measured coupling is an average, and can be far smaller.", "The remaining notes are on the crystal's structure and ground state.", "r²SCAN makes azides too stable beside N₂. So an azide can seem stable though the real one would release energy by giving off N₂.", "The gap in r²SCAN+rVV10 is typically 20 to 30% too narrow, by our tests."], "values": {"sites": {"Cd": {"Vzz_1e21_V_per_m2": 6.03, "asymmetry": 0.51}, "C1": {"Vzz_1e21_V_per_m2": 3.66, "asymmetry": 0.31}, "C2": {"Vzz_1e21_V_per_m2": 2.45, "asymmetry": 0.71}, "C3": {"Vzz_1e21_V_per_m2": 3.49, "asymmetry": 0.58}, "C4": {"Vzz_1e21_V_per_m2": 3.19, "asymmetry": 0.77}, "C5": {"Vzz_1e21_V_per_m2": 3.49, "asymmetry": 0.6}, "O1": {"Vzz_1e21_V_per_m2": -11.7, "asymmetry": 0.73, "isotope": "17O", "quadrupole_coupling_size_MHz": 7.23, "highest_NQR_line_MHz": 2.0}, "O2": {"Vzz_1e21_V_per_m2": -12.0, "asymmetry": 0.55, "isotope": "17O", "quadrupole_coupling_size_MHz": 7.41, "highest_NQR_line_MHz": 2.11}, "N1": {"Vzz_1e21_V_per_m2": 6.82, "asymmetry": 0.38, "Vzz_axis": "towards a neighbouring N", "isotope": "14N", "quadrupole_coupling_size_MHz": 3.37, "highest_NQR_line_MHz": 2.85}, "N2": {"Vzz_1e21_V_per_m2": -1.0, "asymmetry": 0.26, "Vzz_axis": "towards a neighbouring N", "isotope": "14N", "quadrupole_coupling_size_MHz": 0.494, "highest_NQR_line_MHz": 0.402}, "N3": {"Vzz_1e21_V_per_m2": -8.28, "asymmetry": 0.43, "Vzz_axis": "at 59° to its shortest bond (to C)", "isotope": "14N", "quadrupole_coupling_size_MHz": 4.09, "highest_NQR_line_MHz": 3.51}, "N4": {"Vzz_1e21_V_per_m2": -2.02, "asymmetry": 0.19, "Vzz_axis": "at 89° to its shortest bond (to N)", "isotope": "14N", "quadrupole_coupling_size_MHz": 0.999, "highest_NQR_line_MHz": 0.795}, "N5": {"Vzz_1e21_V_per_m2": -10.8, "asymmetry": 0.5, "Vzz_axis": "at 58° to its shortest bond (to C)", "isotope": "14N", "quadrupole_coupling_size_MHz": 5.32, "highest_NQR_line_MHz": 4.65}, "H1": {"Vzz_1e21_V_per_m2": 2.76, "asymmetry": 0.05, "isotope": "2H", "quadrupole_coupling_size_MHz": 0.191, "highest_NQR_line_MHz": 0.146}, "H2": {"Vzz_1e21_V_per_m2": 2.73, "asymmetry": 0.07, "isotope": "2H", "quadrupole_coupling_size_MHz": 0.189, "highest_NQR_line_MHz": 0.145}, "H3": {"Vzz_1e21_V_per_m2": 2.67, "asymmetry": 0.06, "isotope": "2H", "quadrupole_coupling_size_MHz": 0.185, "highest_NQR_line_MHz": 0.141}}}, "structure": {"cell": {"a": 11.519, "b": 10.016, "c": 6.467, "beta": 99.39}, "sites": [["Cd", "4e", 0.0823, 0.1348, 0.1465], ["C", "4e", 0.1104, 0.6676, 0.7584], ["C", "4e", 0.235, 0.6237, 0.7553], ["C", "4e", 0.3302, 0.7091, 0.815], ["C", "4e", 0.3612, 0.0408, 0.1885], ["C", "4e", 0.4555, 0.5448, 0.7515], ["O", "4e", 0.0279, 0.5855, 0.6955], ["O", "4e", 0.097, 0.7166, 0.322], ["N", "4e", 0.1589, 0.194, 0.4897], ["N", "4e", 0.2079, 0.1083, 0.6017], ["N", "4e", 0.2514, 0, 0.19], ["N", "4e", 0.2556, 0.0256, 0.7053], ["N", "4e", 0.4406, 0.6699, 0.8135], ["H", "4e", 0.3149, 0.6891, 0.3602], ["H", "4e", 0.3744, 0.1419, 0.1368], ["H", "4e", 0.4547, 0.0118, 0.7481]], "relaxed_in": "r²SCAN+rVV10", "starting_structure": "a measured one from the Crystallography Open Database"}, "ground_state": {"method": "r²SCAN+rVV10", "program": "dft", "energy_above_hull_meV_per_atom": 284, "magnetic_order": "none"}, "notes_on_the_results": {"notes": ["By Löwdin's projections, N1's p orbital along the axis of Vzz holds 1.17 electrons, and the two across it 1.47 each on average; N3's p orbital along the axis of Vzz holds 1.60 electrons, and the two across it 1.16 each on average; N5's p orbital along the axis of Vzz holds 1.63 electrons, and the two across it 1.11 each on average. These counts move charge from anions to cations, so they compare only between sites with like neighbours, and to about 0.03 electron. In our tests such counts followed large changes of a gradient, but not always those of about 10%."]}, "run_times": {"this_property": ["r²SCAN+rVV10 single point with electric field gradients (64 atoms, 60 k-points): 31 s on 16 vCPUs (AMD EPYC).", "r²SCAN+rVV10 single point (64 atoms, 60 k-points): 43 s on 16 vCPUs (AMD EPYC).", "Together these used 20 vCPU-minutes."]}}